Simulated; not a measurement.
{"formula": "SrTi2Sb2O", "space_group": "P4/mmm", "property": "electron–phonon coupling and superconductivity", "method": {"name": "An attempt at harmonic phonons and their coupling to the electrons by linear response in r²SCAN, without spin–orbit coupling", "program": "dft", "known_error": "In our tests, several metals that have been made had an imaginary phonon in PBEsol, and of the 48 that didn't, three had one in r²SCAN."}, "notes": ["The run wasn't on the structure given, but on the one to which it relaxes again in r²SCAN without moments.", "The remaining notes are on the crystal's structure and ground state.", "r²SCAN can give a metal moments that are too large, or that the real one lacks, and can choose the wrong order."], "caution": "The crystal's structure or ground state is in some doubt; see the notes after the results.", "structure": {"cell": {"a": 4.089, "c": 7.959}, "sites": [["Sr", "1a", 0, 0, 0], ["Ti", "2e", 0, 0.5, 0.5], ["Sb", "2h", 0.5, 0.5, 0.2455], ["O", "1b", 0, 0, 0.5]], "relaxed_in": "r²SCAN", "starting_structure": "a calculated one, made by putting other elements into a structure from the Materials Project or the Crystallography Open Database and relaxing it with the learned potential PET-OMat"}, "values": {"electron_phonon_coupling_lambda": null, "superconducting_temperature_K": null}, "ground_state": {"method": "r²SCAN", "program": "dft", "energy_above_hull_meV_per_atom": 0, "magnetic_order": "antiferromagnetic"}, "notes_on_the_results": {"notes": ["No value is given. The ground state has moments, which a run in PBEsol didn't keep, and this calculation is of the crystal without them.", "In r²SCAN it has an imaginary harmonic phonon, of 8.5i meV at q = (0.5, 0, 0) in the reciprocal axes of the cell that is given. The crystal may distort, or be held by its atoms' own motion, or the functional may be wrong. In that phonon, Ti has 94% of the atoms' mean square displacement. That displacement is 100% in the plane of a and b. Of the mean square motion between Ti and its nearest neighbours (O), nearly all is across the bonds.", "The remaining notes are on the crystal's structure and ground state.", "In its magnetic order, a distortion shifts atoms by up to 0.03 Å, which is averaged out in the structure that is given.", "The ground state's bands, in r²SCAN, touch or overlap only slightly, and that functional can close a real gap.", "Spin–orbit coupling takes the ground state's density of states at the Fermi level from 0.10 to 0.14 per eV per atom."]}, "run_times": {"this_property": ["r²SCAN single point, 2 runs (6 atoms): 5 s (64 k-points) and 11 s (648 k-points) on 4 vCPUs (Intel Xeon).", "r²SCAN relaxation (6 atoms, 294 k-points, 5 steps): 14 s on 4 vCPUs (Intel Xeon).", "r²SCAN DFPT electron–phonon coupling with its ground state, Boltzmann resistivity and Eliashberg equations, stopped early after an imaginary phonon (6 atoms, 216 k-points, 8-point q-mesh): 2.8 min on 16 vCPUs (Intel Xeon).", "Together these used 47 vCPU-minutes."]}}